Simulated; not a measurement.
{"formula": "GdFe2GeP", "space_group": "I4mm", "property": "Bader charges", "method": {"name": "r²SCAN, with Bader's analysis of the density", "program": "our DFT code", "known_error": "In our tests on over 100 crystals, our DFT code's and VASP's mean charges of an element differed by 0.01 e in the median, and by about 0.3 e at most, in perchlorates, where our DFT code's match a calculation with all the electrons."}, "notes": ["A Bader charge is not an oxidation state: in a salt it's usually smaller, and in an alloy it also counts how the atoms share the space.", "Our own script averages the atoms' charges, and gives any maximum of the density on a bond between two like atoms of a non-metal or metalloid to those atoms.", "Electrons between the atoms, as in an electride, count as an atom's unless the density has a maximum there.", "The remaining notes are on the crystal's structure and ground state.", "r²SCAN puts the magnetic metals Cr, Fe and Co too low in energy beside many of their compounds, so one that has been made can seem unstable, most of all where that element is among its competing phases.", "r²SCAN can give a metal moments that are too large, or that the real one lacks, and can choose the wrong order."], "caution": "The crystal's structure or ground state is in some doubt; see the notes after the results.", "values": {"mean_charges_e": {"Gd": 1.55, "Fe": 0.19, "Ge": -0.77, "P": -1.17}, "mean_basin_volumes_Å3": {"Gd": 16.8, "Fe": 12.4, "Ge": 18.9, "P": 18.3}}, "structure": {"cell": {"a": 3.938, "c": 10.166}, "sites": [["Gd", "2a", 0, 0, 0], ["Fe", "4b", 0, 0.5, 0.2373], ["Ge", "2a", 0, 0, 0.3719], ["P", "2a", 0, 0, 0.6239]], "relaxed_in": "r²SCAN", "starting_structure": "a calculated one from the Open Quantum Materials Database"}, "ground_state": {"method": "r²SCAN", "program": "our DFT code", "energy_above_hull_meV_per_atom": 119, "magnetic_order": "antiferromagnetic"}, "notes_on_the_results": {"notes": ["The remaining notes are on the crystal's structure and ground state.", "In its magnetic order, a distortion strains the crystal by up to 1.5% and shifts atoms by up to 0.01 Å, which is averaged out in the structure that is given."]}, "run_times": {"this_property": ["Our DFT code, r²SCAN single point with Bader charges (10 atoms, 600 k-points, spin-polarised): 2.5 min on 16 vCPUs (Intel Xeon)."]}}